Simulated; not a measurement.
{"formula": "In2O3", "space_group": "Ia-3", "property": "a first look at the mean thermal expansion and, from orthorhombic up, each axis's", "method": {"name": "quasi-harmonic phonons in a learned potential, starting from the crystal as relaxed in r²SCAN", "program": "the learned potential PET-OMAD", "settings": {"potential": "PET-OMAD"}, "run_in": "PET-OMAD", "by_quantity": ["bulk modulus: PET-OMAD, Reuss's bound at 300 K, on a structure that the potential relaxed and DFT didn't", "Grüneisen parameter, linear thermal expansion: PET-OMAD, quasi-harmonic to first order, on a structure that the potential relaxed and DFT didn't, at 300 K", "heat capacity: PET-OMAD, quasi-harmonic to first order, at constant pressure, on a structure that the potential relaxed and DFT didn't, at 300 K", "mean linear thermal expansion: PET-OMAD, quasi-harmonic to first order, on a structure that the potential relaxed and DFT didn't"], "in_general": "The potential, not DFT, relaxes the crystal, whose phonons are calculated with it pulled and pushed. Grüneisen's relation gives the expansion, at the volume of 0 K. A potential's phonons can change erratically with strain. Which axis expands most is often wrong. The potential gives the forces and stresses. Our own scripts relax the crystal and take its compliance and force constants by finite differences, phonopy interpolates those, and the scripts sum over the modes.", "caveats": ["This first-order formula was chosen here over the full quasi-harmonic one because it matched measured expansions better, and this crystal may have been among those compared."]}, "values": {"mean_linear_thermal_expansion_at_300_K_by_a_learned_potential_in_10⁻⁶/K": 7.1, "mean_linear_thermal_expansion_from_300_to_1000_K_by_a_learned_potential_in_10⁻⁶/K": 8.5, "mean_Grüneisen_parameter_at_300_K_by_a_learned_potential": 1.27, "thermal_pressure_coefficient_at_300_K_by_a_learned_potential_in_MPa/K": 3.21, "Reuss_bulk_modulus_at_300_K_by_a_learned_potential_in_GPa": "148.5 (and 155.0 at 0 K without vibrations)", "heat_capacity_at_constant_pressure_at_300_K_by_a_learned_potential_in_J/(K·mol_of_atoms)": 20.3, "thermal_expansion_along_a_at_300_K_by_a_learned_potential_in_10⁻⁶/K": 7.1, "thermal_expansion_along_b_at_300_K_by_a_learned_potential_in_10⁻⁶/K": 7.1, "thermal_expansion_along_c_at_300_K_by_a_learned_potential_in_10⁻⁶/K": 7.1}, "structure": {"cell": {"a": 10.158}, "sites": [["In", "8a", 0, 0, 0], ["In", "24d", 0.2839, 0, 0.25], ["O", "48e", 0.0954, 0.1401, 0.6321]], "relaxed_in": "r²SCAN", "starting_structure": "a measured one from the Crystallography Open Database"}, "notes_on_the_results": {"notes": ["Thermal expansion, quasi-harmonic to first order, in the learned potential PET-OMAD, which learned PBEsol. The potential itself relaxed the crystal, to 13.15 Å³ per atom, and every value here is for that structure, which DFT didn't relax. The phonons are on a dense mesh, with the crystal pulled and pushed a little. It leaves out electrons, spins, defects, melting and other changes of phase, and any anharmonicity beyond the modes' shift with strain.", "At 300 K the mean linear coefficient is 7.1 × 10⁻⁶/K. The mean coefficient is 2.3 at 100 K, 5.5 at 200 K, 7.9 at 400 K, 8.3 at 500 K, 8.7 at 700 K, 9.0 at 1000 K and 9.1 at 1300 K, and averages 8.5 from 300 to 1000 K. The modes and the stiffness are kept as at 0 K, so a real crystal's coefficient usually rises further when hot.", "At 300 K the coefficient is the mean Grüneisen parameter, 1.27, times the heat capacity, 2.53 J/(K cm³), over three times the bulk modulus, 150.6 GPa by Reuss's bound, all at the volume that zero-point motion gives at 0 K. The first two multiply to the thermal pressure coefficient, by which the pressure rises at fixed volume: 3.21 MPa/K.", "The lowest third of the modes, at 132 cm⁻¹ on average and with 92% of their kinetic energy on In, have a Grüneisen parameter of 0.78, and add 1.7 × 10⁻⁶/K to the mean coefficient. For the middle third (76% on O, and so perhaps on both sides of a gap in the spectrum) those are 1.61 and 3.1, and for the highest (498 cm⁻¹, 96% on O) 1.57 and 2.3.", "Zero-point motion changes the static crystal's volume by +0.70%, and warming to 300 K by a further +0.33%. That takes the bulk modulus from the static crystal's 155.0 GPa to 148.5. The heat capacity at 300 K is 20.2 J/(K·mol of atoms) at constant volume, and 20.3 at constant pressure."]}, "run_times": {"this_calculation": ["The learned potential PET-OMAD, relaxation (40 atoms): 12 s on 4 vCPUs (AMD EPYC).", "The learned potential PET-OMAD, relaxation, and quasi-harmonic phonons in supercells (40-atom unit cell): 76 s on 16 vCPUs (Intel Xeon).", "Together these used 21 vCPU-minutes."]}}